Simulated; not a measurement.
{"formula": "Sr2CuOsO6", "space_group": "I4/m", "property": "surface energy and work function", "of": {"face": "(1 0 1)", "terminations": ["O, with Sr at 0.24 Å beneath it as cut", "Cu, with O at 0.90 Å beneath it as cut"]}, "method": {"name": "r²SCAN on a slab", "program": "dft", "known_error": "In our r²SCAN tests on four faces of Fe and Ni, work functions were 0.25 to 1.0 eV too low, and Fe's mean surface energy matched measurement; other magnets' are untested."}, "notes": ["The slab was started in the crystal's magnetic order, and no other was tried at the face.", "The surface stress is rough: in our test on one face of a metal, it went from 0.8 to 1.9 N/m with the mesh and the thickness.", "The moments are sizes, for each element's outermost atoms, however deep those lie. Each is within a sphere whose radius is about 0.4 of its atom's shortest bond, so a change in that bond at the face changes the value by that alone.", "The cut breaks 22.2 Sr–O (2.60 to 3.16 Å) and 11.1 Cu–O (1.96 to 2.36 Å) bonds per nm², for the two new faces together.", "The slab's two sides differ, so its energy and stress are their means, and any pair of numbers is in the order of the terminations.", "The slab is bare and stoichiometric. A learned potential (PET-OMat) chose its cut and starting positions, from which r²SCAN relaxed it, with its middle held. A reconstruction may have been missed, and no other thickness was tried.", "The values leave out spin–orbit coupling.", "The remaining notes are on the crystal's structure and ground state.", "r²SCAN binds monovalent Cu in oxides too weakly against divalent Cu and the metal, by about 0.1 eV for each Cu atom in our test against measurement. So it makes Cu₂O unstable against CuO and Cu, though the real one is stable.", "Without a U, r²SCAN can turn an insulating oxide or halide with moments into a metal.", "The magnetic orders were compared without spin–orbit coupling, which is strong on Os, and can change which is lowest.", "r²SCAN can give a metal moments that are too large, or that the real one lacks, and can choose the wrong order."], "caution": "Some of these results are doubtful; see the notes after them.", "structure": {"cell": {"a": 5.342, "c": 8.599}, "sites": [["Sr", "4d", 0, 0.5, 0.25], ["Cu", "2a", 0, 0, 0], ["Os", "2b", 0, 0, 0.5], ["O", "4e", 0, 0, 0.2742], ["O", "8h", 0.1979, 0.3098, 0]], "relaxed_in": "r²SCAN", "starting_structure": "a calculated one from the Materials Project", "slab": {"atoms": 30, "thickness_A": 13.6, "surface_cell": {"a": 5.34, "b": 5.72, "gamma": 117.8}}}, "values": {"mean_surface_energy_J_per_m2": 0.84, "work_function_eV": [3.84, 3.96], "mean_tensile_surface_stress_averaged_over_directions_N_per_m": -1.4, "outer_atoms_move_out_from_slab_middle_A": [{"O": -0.12}, {"Cu": -0.67}], "moment_within_spheres_of_topmost_atoms_μB": [{"Os": 0.35, "Cu": 0.6}, {"Os": 0.86, "Cu": 0.19}], "their_moment_within_spheres_in_the_crystal_μB": [{"Os": 0.82, "Cu": 0.58}, {"Os": 0.82, "Cu": 0.58}]}, "ground_state": {"method": "r²SCAN", "program": "dft", "energy_above_hull_meV_per_atom": 14, "magnetic_order": "ferrimagnetic"}, "notes_on_the_results": {"notes": ["Another cut of this face, which the learned potential puts about as low or lower, wasn't calculated to the end or failed a check."]}, "run_times": {"this_property": ["The learned potential PET-OMat, first guess at the structure, which DFT may not use (10 atoms): 9 s on 4 vCPUs (Intel Xeon).", "The learned potential PET-OMat, screening and relaxations of candidate slabs, 3 runs (at most 96 atoms): from 1.9 min (1 face) to 5.9 min (12 faces) on 16 vCPUs (AMD EPYC), summing to 10 min.", "r²SCAN relaxation in a fixed cell, 4 runs (spin-polarised, cell with vacuum, 7 steps): from 1.7 min (40 atoms, 35 k-points) to 4.3 min (60 atoms, 28 k-points) on 16 vCPUs, summing to 13 min.", "r²SCAN single point, 8 runs (spin-polarised): from 84 s (10 atoms, 1,936 k-points) to 5.0 min (30 atoms, 121 k-points, cell with vacuum) on 16 vCPUs, summing to 25 min.", "Together these used 13 vCPU-hours.", "These runs were for 4 cuts of its faces together."]}}